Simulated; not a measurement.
{"formula": "Ti6CrSn2", "space_group": "P-62m", "property": "relaxed structure and formation energy", "method": {"name": "r²SCAN", "program": "dft", "known_error": "On magnetic metals in our tests, it missed measured formation enthalpies by 0.08 eV per atom and volumes by 2% on average. Its competing phases and elements may have used any of our builds. Put on one zero, their energies agreed within 0.13 meV per atom in nine of ten, but about one magnetic run in fifty ended in another state."}, "notes": ["A learned potential took the relaxation's first steps, and DFT finished it. No distortion of lower symmetry was looked for, except any that an order of spins or orbitals brings, so the crystal may be unstable against one.", "The values with spin–orbit coupling rest on a further run, with no atom moved and the spins started along c. All the others leave it out.", "The hull is built from a list of measured and predicted phases of these elements, in the same method. Most of those were relaxed by a learned potential and then loosely by DFT, which in a few left the potential's cell as it was.", "In our tests the cohesive energies of 22 transition metals missed by 0.4 eV per atom on average, and a compound carries its elements' errors in proportion.", "The states at the Fermi level are averaged over about 0.1 eV.", "A label such as Ti1 counts that element's sites, in the structure's order.", "Our list of phases has no other structure of this formula, so none was compared.", "r²SCAN puts the magnetic metals Cr, Fe and Co too low in energy beside many of their compounds, so one that has been made can seem unstable, most of all where that element is among its competing phases. In our tests, the formation energies of CoSb, Co₂P, Zr₂Co, HfCo₂, FeGe, FeSi and Cr₃Si lay about 0.1 to 0.2 eV per atom above measured ones, but those of Pt's alloys with Cr or Fe (CrPt₃, FePt, FePt₃ and Fe₃Pt) lay about as far below. r²SCAN puts grey tin, the reference for Sn, about 0.1 eV per atom too far below white tin, the metal (against the real difference in Mehl et al., arXiv:2010.07168). So a metal's formation energy can be about 0.1 eV too high for each Sn atom, as our fit to measured intermetallics also finds, with a wide scatter. That changes its energy above the hull only where elemental Sn is a competing phase.", "A non-collinear magnetic order, of which none was calculated, may be lower.", "r²SCAN can give a metal moments that are too large, or that the real one lacks, and can choose the wrong order."], "caution": "Some of these results are doubtful; see the notes after them.", "structure": {"cell": {"a": 7.643, "c": 3.206}, "sites": [["Ti", "3f", 0.3643, 0, 0], ["Ti", "3g", 0.7476, 0, 0.5], ["Cr", "1a", 0, 0, 0], ["Sn", "2d", "1/3", "2/3", 0.5]], "relaxed_in": "r²SCAN", "before_relaxation": {"source": "a calculated one from the Alexandria database", "space_group": "P-62m", "cell": {"a": 7.616, "c": 3.212}, "sites": [["Ti", "3f", 0.3614, 0, 0], ["Ti", "3g", 0.7537, 0, 0.5], ["Cr", "1a", 0, 0, 0], ["Sn", "2d", "1/3", "2/3", 0.5]]}}, "values": {"formation_energy_eV_per_atom": -0.219, "energy_above_hull_meV_per_atom": 86, "cohesive_energy_eV_per_atom": 4.45, "band_gap_eV": 0.0, "states_at_fermi_level_per_eV_per_atom": 0.42, "unenhanced_sommerfeld_coefficient_mJ_per_K2_per_mol_of_atoms": 0.99, "density_g_per_cm3": 5.9, "volume_Å3_per_atom": 18.02, "magnetic_order": "antiferromagnetic", "kind_of_order_is_decided_in_this_method": true, "net_moment_μB_per_formula_unit": 0.0, "formation_energy_with_spin_orbit_eV_per_atom": -0.22, "band_gap_with_spin_orbit_eV": 0.0, "states_at_fermi_level_with_spin_orbit_per_eV_per_atom": 0.42, "dimensions_of_bonding": 3, "is_polar": false, "nearest_neighbours_Å": {"Ti–Cr": 2.51, "Ti–Sn": 2.91}, "neighbours": {"Ti1": "1 Cr at 2.78 Å, 4 Sn at 2.92 Å and 8 Ti (4 at 2.95, 2 at 3.21 and 2 at 3.34 Å)", "Ti2": "2 Cr at 2.51 Å (79° apart), 2 Sn at 2.91 Å and 10 Ti (4 at 2.95, 2 at 3.21 and 4 at 3.34 Å)", "Cr": "9 Ti (6 at 2.51 and 3 at 2.78 Å)", "Sn": "9 Ti (3 at 2.91 and 6 at 2.92 Å) and 2 Sn at 3.21 Å"}, "shortest_distances_of_other_pairs_Å": {"Cr–Cr": 3.21}, "lowest_mixture_of_other_formulas": [{"formula": "Ti3Sn", "space_group": "Pm-3n", "share_of_atoms": 0.889, "formation_energy_eV_per_atom": -0.344, "structure_is_by_analogy": true}, {"formula": "Cr", "share_of_atoms": 0.111}], "energy_above_that_mixture_meV_per_atom": 86}, "notes_on_the_results": {"notes": ["The formation energy is relative to ω-Ti (lower in r²SCAN than its usual form), antiferromagnetic bcc Cr and grey Sn.", "In its magnetic order, a distortion strains the crystal by up to 0.3% and shifts atoms by up to 0.03 Å, which is averaged out in the structure that is given."]}, "run_times": {"relaxation_and_ground_state": ["The learned potential PET-OMat, first guess at the structure, which DFT may not use (9 atoms): 7 s on 4 vCPUs (Intel Xeon).", "r²SCAN single point, 6 runs (9 atoms): from 13 s (324 k-points, light settings) to 59 s (63 k-points, spin-polarised) on 4 vCPUs, summing to 2.9 min.", "r²SCAN single point, 12 runs: from 12 s (18 atoms, 162 k-points, spin-polarised, light settings) to 2.3 min (36 atoms, 144 k-points, spin-polarised, light settings) on 16 vCPUs (AMD EPYC), summing to 9.7 min.", "r²SCAN relaxation, 9 runs: from 12 s (9 atoms, 735 k-points, 4 steps) to 65 s (18 atoms, 135 k-points, spin-polarised, 6 steps) on 16 vCPUs (AMD EPYC), summing to 5.7 min.", "r²SCAN single point, 3 runs (9 atoms, spin-polarised): from 65 s (63 k-points) to 1.7 min (432 k-points, light settings) on 4 vCPUs (AMD EPYC), summing to 4.4 min.", "r²SCAN single point with band energies (18 atoms, 300 k-points, bands at 141 k-points, spin-polarised): 1.9 min on 16 vCPUs (AMD EPYC).", "r²SCAN single point with density of states (18 atoms, 75 k-points, 600-point k-mesh for the density of states, spin-polarised): 45 s on 16 vCPUs (AMD EPYC).", "r²SCAN+SOC single point with density of states (18 atoms, 75 k-points, 600-point k-mesh for the density of states): 2.5 min on 16 vCPUs (AMD EPYC).", "Together these used 6.0 vCPU-hours."]}}